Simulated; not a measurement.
{"formula": "YbH2", "space_group": "Pnma", "property": "effective masses", "method": {"name": "r²SCAN without spin–orbit coupling or phonons, as the bare bands' conductivity masses, averaged over each edge's carriers at 300 K", "program": "The DFT code and BoltzTraP2 26.3.1"}, "notes": ["A carrier's mass is the harmonic mean over directions.", "The distance to the next band is the least at one k-point, among the states within 0.1 eV of the edge.", "Spin–orbit coupling on its heavy atoms can change the masses markedly.", "Spin–orbit coupling splits a degenerate valence top, and can make the holes' density-of-states mass lighter.", "Values are capped at 50 mₑ. A heavier mass is only rough, and the interpolation's noise can make it far too light.", "r²SCAN puts ytterbium's filled 4f states too high, so the holes here may be theirs where a real crystal's aren't.", "Coordinates of k are in the reciprocal axes of the conventional cell.", "The remaining notes are on the crystal's structure and ground state.", "r²SCAN binds trivalent Yb too weakly, by about 0.6 eV for each Yb atom beyond its usual error, and divalent YbCl₂ by 0.4, in our tests against measurement.", "r²SCAN puts ytterbium's filled 4f states too high, so the real gap may be much wider than r²SCAN's.", "The ground state's two gaps alone don't show whether spin–orbit coupling has inverted the bands.", "With spin–orbit coupling a gap in r²SCAN is usually too narrow, unless the bands are inverted, so it needn't be nearer the real one than the gap without."], "caution": "Some of these results are doubtful; see the notes after them.", "structure": {"cell": {"a": 5.734, "b": 3.471, "c": 6.61}, "sites": [["Yb", "4c", 0.2421, 0.25, 0.1133], ["H", "4c", 0.3574, 0.25, 0.43], ["H", "4c", 0.4695, 0.25, 0.8214]], "relaxed_in": "r²SCAN", "starting_structure": "a calculated one from the Materials Project"}, "values": {"electron_mass_mₑ": 0.76, "electron_masses_by_direction_mₑ": {"along b": 0.56, "along a": 0.77, "along c": 1.1}, "electron_density_of_states_mass_mₑ": 2.1, "effective_density_of_conduction_states_at_300_K_per_cm3": 7.5e+19, "conduction_bottom_at": "near k = (0.43, 0.37, 0)", "distance_to_the_next_conduction_band_eV": 0.0, "hole_mass_mₑ": 31, "hole_masses_by_direction_mₑ": {"along c": 25, "along a": 29, "along b": 43}, "hole_density_of_states_mass_mₑ": "over 50", "valence_top_at": "near k = (0.45, 0.02, 0.31)", "distance_to_the_next_valence_band_eV": 0.0}, "ground_state": {"method": "r²SCAN", "program": "dft", "energy_above_hull_meV_per_atom": 0, "magnetic_order": "none"}, "notes_on_the_results": {"notes": ["Holes, whose edge lies at a point near k = (0.45, 0.02, 0.31): 25.3 mₑ along c, 29.2 along a and 43.0 along b, with a harmonic mean of 30.9. Their density-of-states mass, with all bands and valleys, is 54 mₑ. Two bands meet at the edge, to within 5 meV.", "HSE06 puts the valence top at zone-boundary point k = (0.5, 0, 0), so the holes' masses may differ from these.", "The gap of these bands, 0.38 eV, is well under HSE06's, 1.82, so their edges may be other states than the real ones, or have other shapes."], "on_the_method": {"known_error": "We have no test on bands as narrow as its holes', whose masses depend strongly on the functional, and whose real carriers often hop as small polarons."}}, "run_times": {"this_property": ["r²SCAN single point with band energies, 2 runs (12 atoms, 168 k-points): 10 s (bands at 2 k-points) and 17 s (bands at 84 k-points) on 4 vCPUs (AMD EPYC).", "r²SCAN single point with band energies, 5 runs (12 atoms, 168 k-points): from 7 s (bands at 285 k-points) to 9 s (bands at 320 k-points) on 16 vCPUs (AMD EPYC), summing to 39 s.", "BoltzTraP2, band interpolation and Boltzmann transport (12 atoms, 32 bands, 709 irreducible k-points): 70 s on 4 vCPUs (AMD EPYC).", "Together these used 17 vCPU-minutes."]}}